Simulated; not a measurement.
{"series": "Knocking the modifier's own atom off bare cubic TaN(100), along the normal (6 in the cell, or 7.8 per nm²)", "what_changes": "the modifier, and with it the site", "about": "These values are gathered from the members' own records, and the series may have further members that aren't given here. A pair of members is compared in the methods that have both. The methods disagree on it if two put it in opposite orders, each by more than any stated margin, and it's otherwise too close to tell if one is within that margin. Signs are counted likewise. A percentage is null where the mean size is within the margin. Agreement between methods doesn't show that they're right.", "quantities": [{"quantity": "the least kick that takes it off, in eV", "methods_and_checks": ["Molecular dynamics in r²SCAN in VASP, on few k-points, with each threshold found to within 3%. Where surfaces are compared, each has one site, chosen for its few bonds to the host, and beside a foreign atom if any is. It needn't be the easiest site. A group's atoms all get the same velocity, and the threshold for a recoil of just one of them could be quite different. A sample was searched again in other functionals. Three thresholds in r²SCAN were checked against electron-beam damage. A threshold's largest part is the energy to free an atom, which was checked by 24 elements' cohesive energies, without zero-point or spin–orbit terms. In r²SCAN those are a mean of 0.36 eV (6%) off, and the differences between elements 0.51 eV (25%), of which 94% have the right sign. The three thresholds meet the marks that were set beforehand, and those differences miss theirs, of 20%. Neither check has a surface of this sort, so it's unchecked."], "members": [{"member": "added Cl: Cl from atom 64, with 1 bond to Ta", "note": "Its own record lists doubts.", "r²SCAN": 4.08}, {"member": "added F: F from atom 68, with 1 bond to Ta", "note": "Its own record lists doubts.", "r²SCAN": 5.97}, {"member": "added O: O from atom 65, with 2 bonds to Ta", "note": "Its own record lists doubts.", "r²SCAN": 10.5}]}, {"quantity": "the frozen removal energy, in eV", "methods_and_checks": ["In VASP, on few k-points. The energy to take the kicked atoms far away with every atom frozen, theirs and the slab's, as single points on the r²SCAN structure. The slab and the free atoms are each neutral, and each the lowest that a few starting spins led to. The other methods start from r²SCAN's electronic states, and only rVV10 has long-range dispersion. Nothing relaxes, so it's more than a desorption energy. It can't be measured."], "members": [{"member": "added Cl: Cl from atom 64, with 1 bond to Ta", "note": "Its own record lists doubts.", "r²SCAN": 4.07, "r²SCAN+rVV10": 4.29, "PBEsol": 4.31, "RPBE": 3.54}, {"member": "added F: F from atom 68, with 1 bond to Ta", "note": "Its own record lists doubts.", "r²SCAN": 6.02, "r²SCAN+rVV10": 6.1, "PBEsol": 6.11, "RPBE": 5.53}, {"member": "added O: O from atom 65, with 2 bonds to Ta", "note": "Its own record lists doubts.", "r²SCAN": 9.46, "r²SCAN+rVV10": 9.59, "PBEsol": 9.85, "RPBE": 8.89}], "agreement": {"margin": 0.1, "all methods": {"on_each_member's_sign": {"agree": 3, "disagree": 0}, "on_each_pair's_order": {"agree": 3, "disagree": 0}}, "r²SCAN+rVV10 against r²SCAN": {"on_each_member's_sign": {"agree": 3, "disagree": 0}, "on_each_pair's_order": {"agree": 3, "disagree": 0}, "mean_difference": 0.143, "mean_absolute_difference_as_percent_of_the_mean_size": 2.2, "mean_absolute_difference_in_changes_between_members_as_percent_of_their_mean_size": 2.6}, "PBEsol against r²SCAN": {"on_each_member's_sign": {"agree": 3, "disagree": 0}, "on_each_pair's_order": {"agree": 3, "disagree": 0}, "mean_difference": 0.24, "mean_absolute_difference_as_percent_of_the_mean_size": 3.7, "mean_absolute_difference_in_changes_between_members_as_percent_of_their_mean_size": 5.6}, "RPBE against r²SCAN": {"on_each_member's_sign": {"agree": 3, "disagree": 0}, "on_each_pair's_order": {"agree": 3, "disagree": 0}, "mean_difference": -0.53, "mean_absolute_difference_as_percent_of_the_mean_size": 8.1, "mean_absolute_difference_in_changes_between_members_as_percent_of_their_mean_size": 1.5}}}]}